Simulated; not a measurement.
{"formula": "Ca2Rh5InSi2", "space_group": "P4/mbm", "property": "Bader charges", "method": {"name": "r²SCAN, with Bader's analysis of the density", "program": "our DFT code", "known_error": "In our tests on over 100 crystals, our DFT code's and VASP's mean charges of an element differed by 0.01 e in the median, and by about 0.3 e at most, in perchlorates, where our DFT code's match a calculation with all the electrons."}, "notes": ["A Bader charge is not an oxidation state: in a salt it's usually smaller, and in an alloy it also counts how the atoms share the space.", "Our own script averages the atoms' charges, and gives any maximum of the density on a bond between two like atoms of a non-metal or metalloid to those atoms.", "Electrons between the atoms, as in an electride, count as an atom's unless the density has a maximum there."], "values": {"mean_charges_e": {"Ca": 1.36, "Rh": -0.95, "In": 0.42, "Si": 0.8}, "mean_basin_volumes_Å3": {"Ca": 12.2, "Rh": 20.4, "In": 17.8, "Si": 10.5}}, "structure": {"cell": {"a": 9.995, "c": 3.311}, "sites": [["Ca", "4g", 0.1743, 0.6743, 0], ["Rh", "2c", 0, 0.5, 0.5], ["Rh", "8j", 0.0694, 0.217, 0.5], ["In", "2a", 0, 0, 0], ["Si", "4g", 0.376, 0.876, 0]], "relaxed_in": "r²SCAN", "starting_structure": "a calculated one from the Alexandria database"}, "ground_state": {"method": "r²SCAN", "program": "our DFT code", "energy_above_hull_meV_per_atom": 0, "magnetic_order": "none"}, "run_times": {"this_property": ["Our DFT code, r²SCAN single point with Bader charges (20 atoms, 288 k-points): 26 s on 16 vCPUs (AMD EPYC)."]}}